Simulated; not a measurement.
{"material": "amorphous SiO₂/largely crystalline HfO₂ with an oxide layer of 75% Ba and 25% B", "family": "dipole layers between amorphous silica and largely crystalline hafnia", "design": {"dopant": "B", "codopant": "Ba", "share": 75}, "added_cations_1e14_per_cm2": {"B": 1.81, "Ba": 5.44}, "method": "Learned potentials made this structure. NEP89 quenched the two films, and PET-MAD relaxed them, and then, with every mass set to 25 u, melted the middle of the stack at 5000 K, held it at 3200 K for 4.5 ps, cooled it to 1400 K in 9 ps and then to 100 K, and relaxed it. r²SCAN at 500 eV (PAW, Γ point, dipole correction) then relaxed it for up to 12 steps, towards 0.12 eV/Å. Atoms tagged 0 stayed where the potentials put them, and those tagged 2 moved as one body. The undoped stacks' and crystalline oxides' values were calculated beforehand in the DFT code, with the same PAW files. A threshold shift is the vacuum step of a blank, which is the same stack with a layer of HfO₂, less this stack's.", "check_against_measurements": "This method missed its check: for six elements, differences between mean shifts were 0.32 V off, where 0.25 was allowed and predicting no change gives 0.44. That supports a large change's direction, and not its size. The other quantities are unchecked. No measured shift was compared for B. No measured shift was compared for Ba.", "limits": "There is no silicon channel, gate metal or fixed charge, and the layer was put at the interface by hand. The potentials have no explicit long-range electrostatics. PET-MAD's energies favour large dipoles more than r²SCAN's do, so it probably exaggerates differences between layers. The slab's free faces can set its gap. The melt's height is fixed by an assumed volume for each oxide, which the added thickness mostly repeats.", "note": "This is one small glass. Its step scatters from glass to glass by 0.6 to 1.2 V, depending on the layer, so only the mean of many is a prediction. A state's shares are as the DFT code divides it among the atoms, and another division would give other shares.", "zero_of_the_shifts": "The blank only adds HfO₂ to HfO₂, which should shift nothing, yet its vacuum step lies 0.26 ± 0.05 V from that of the stack with no layer, for an unknown cause. So the zero of these shifts is unsure by about that much, and those from the blank were mostly more negative than the measured ones.", "threshold_shift_of_all_cells_V": {"mean": -1.201, "standard_error": 0.093, "cells": 127, "mean_from_the_stack_with_no_layer": -0.94}, "r2SCAN": {"vacuum_step_hafnia_less_silica_eV": 0.2, "slab_gap_eV": 3.915, "highest_filled_state_shares": {"O": 0.95, "Si": 0.0, "Hf": 0.05, "Ba": 0.0, "B": 0.0}, "lowest_empty_state_shares": {"O": 0.65, "Si": 0.18, "Hf": 0.13, "Ba": 0.04, "B": 0.0}, "threshold_shift_V": -1.84, "largest_force_left_eV_per_angstrom": 0.112, "dopants": {"B": {"effective_coordination_number": 2.96, "oxygen_bond_angstrom": 1.372, "share_of_its_oxygens_on_Si": 0.17, "share_of_its_oxygens_on_Hf": 0.83}, "Ba": {"effective_coordination_number": 6.04, "oxygen_bond_angstrom": 2.78, "share_of_its_oxygens_on_Si": 0.39, "share_of_its_oxygens_on_Hf": 0.81}}, "Si_O_Si_bridges": 42, "oxygens_on_one_Si": 12, "O_O_bonds": 0}, "HSE06_on_that_structure": {"vacuum_step_hafnia_less_silica_eV": 0.129, "slab_gap_eV": 4.94}, "structure_from_the_learned_potentials": {"cell_angstrom": [10.5, 10.5, 29.0], "elements": "O O Si O Si O Si O O O O Si O Si O O Si O O O O O O Si O O O O Si O O O Si Si Si O O Si O O Si O Si O O Si Si O O Si O Si Si O Si Si O O O O O O O O O O O Si O O Si Si O O Hf Hf O O O Hf Hf O O O O Hf Hf O Hf O Hf Hf O O O O O O O Hf Hf O O O O O O O O O Hf Hf O O O Hf Hf O O Hf O Hf O O O O Hf O Hf Hf O Hf Hf O O O O O Hf O Hf O O O Ba O O B O Ba B Ba O O Ba Ba O O O O Ba", "tags": "00001100111011010101000000110000100001011011001110101111010001100100101011122122111212212221211121221111211112211212122221222111222112221212122111111111111111111", "positions_angstrom": [[2.664, 7.051, 7.296], [5.564, 3.476, 7.767], [6.219, 0.589, 6.797], [2.446, 10.055, 8.707], [4.264, 3.866, 11.714], [6.48, 0.538, 12.802], [6.163, 3.412, 6.266], [1.375, 8.033, 5.263], [7.918, 10.395, 10.491], [6.909, 6.828, 9.873], [0.091, 7.749, 11.728], [8.824, 4.387, 7.085], [4.674, 5.172, 12.496], [5.224, 1.104, 11.907], [7.292, 1.156, 7.909], [1.199, 5.558, 10.68], [5.41, 6.345, 5.773], [4.282, 7.229, 9.596], [6.736, 7.254, 5.464], [0.242, 9.888, 10.156], [0.376, 8.959, 7.514], [8.032, 5.595, 7.764], [9.531, 3.603, 8.325], [0.558, 3.048, 8.347], [3.46, 4.846, 8.345], [6.916, 9.828, 6.062], [2.376, 1.102, 14.289], [5.648, 1.1, 10.32], [0.179, 8.973, 5.916], [4.008, 6.889, 5.079], [3.392, 2.081, 8.367], [5.607, 4.732, 5.449], [1.182, 4.016, 11.249], [7.649, 8.38, 6.255], [3.836, 6.4, 8.223], [9.908, 4.815, 5.944], [5.872, 1.86, 5.8], [0.178, 9.407, 11.73], [5.21, 6.528, 7.372], [1.472, 7.765, 9.553], [7.547, 2.928, 15.682], [7.77, 8.082, 7.865], [5.734, 7.958, 9.994], [9.514, 6.743, 9.539], [9.162, 8.438, 5.617], [3.307, 0.58, 7.745], [8.086, 6.81, 8.782], [2.595, 2.165, 18.45], [0.125, 3.989, 12.454], [0.934, 4.253, 5.838], [2.641, 3.643, 11.805], [4.21, 3.451, 8.631], [6.785, 0.273, 9.427], [3.308, 9.094, 14.318], [1.1, 9.225, 8.929], [2.815, 10.31, 13.407], [0.987, 2.714, 5.217], [4.661, 3.666, 10.161], [1.383, 4.032, 7.368], [1.86, 5.415, 5.205], [4.829, 0.07, 7.493], [0.938, 3.055, 9.926], [6.099, 2.671, 15.078], [2.594, 0.757, 6.29], [7.766, 3.491, 6.285], [8.274, 1.482, 15.789], [0.278, 0.039, 5.41], [2.464, 6.873, 5.676], [6.016, 9.315, 9.17], [0.528, 1.597, 7.598], [0.375, 6.894, 10.367], [1.073, 1.298, 6.069], [2.141, 5.702, 14.163], [0.536, 0.205, 15.568], [0.66, 4.539, 14.624], [2.484, 8.741, 23.5], [1.014, 8.744, 22.107], [0.047, 9.152, 17.903], [8.984, 8.752, 21.9], [2.486, 1.74, 23.5], [4.057, 8.778, 19.587], [7.353, 8.686, 14.171], [7.94, 6.074, 18.564], [1.338, 10.493, 23.921], [8.576, 4.015, 14.969], [2.485, 5.238, 23.498], [10.402, 3.491, 22.385], [7.865, 3.425, 19.756], [7.739, 5.243, 23.484], [3.783, 6.99, 23.87], [5.148, 6.992, 22.394], [9.197, 1.746, 19.745], [3.782, 10.491, 23.875], [4.72, 3.523, 20.272], [10.287, 0.022, 20.317], [10.257, 7.052, 20.21], [8.985, 1.742, 21.902], [5.326, 1.847, 18.304], [1.017, 5.24, 22.101], [5.146, 10.492, 22.397], [9.312, 5.23, 19.725], [10.025, 4.783, 17.898], [2.454, 7.591, 19.126], [4.966, 7.031, 20.274], [3.73, 8.746, 21.914], [10.277, 1.868, 17.998], [5.031, 8.973, 17.945], [1.74, 3.977, 16.239], [8.147, 9.23, 16.344], [6.26, 8.743, 22.101], [5.149, 3.491, 22.394], [3.751, 5.418, 19.714], [8.16, 0.506, 18.562], [6.262, 1.74, 22.108], [2.544, 10.193, 19.667], [10.404, 6.992, 22.383], [0.899, 8.873, 19.642], [9.035, 6.995, 23.852], [6.592, 10.49, 23.919], [7.737, 8.743, 23.486], [8.988, 5.244, 21.899], [8.587, 5.512, 16.605], [1.338, 3.492, 23.921], [9.034, 10.495, 23.863], [3.734, 1.739, 21.914], [4.847, 4.982, 18.109], [7.416, 9.392, 12.333], [10.395, 3.446, 20.221], [7.74, 1.741, 23.49], [10.4, 10.495, 22.387], [3.782, 3.487, 23.87], [1.166, 3.451, 18.075], [6.158, 3.556, 18.709], [6.262, 5.243, 22.1], [6.593, 3.495, 23.915], [1.341, 6.989, 23.916], [0.408, 2.382, 14.577], [9.033, 3.493, 23.855], [9.461, 0.241, 16.963], [3.734, 5.238, 21.914], [3.854, 1.494, 19.733], [1.016, 1.743, 22.105], [6.594, 6.994, 23.914], [5.103, 10.444, 20.319], [3.276, 7.19, 12.362], [4.974, 2.593, 12.443], [3.916, 0.217, 12.259], [7.705, 8.284, 15.448], [9.409, 9.945, 12.545], [7.495, 8.585, 19.311], [1.077, 1.246, 14.858], [8.903, 2.13, 12.951], [1.548, 9.791, 12.485], [5.811, 8.364, 11.567], [1.572, 7.918, 16.088], [4.248, 4.396, 15.314], [2.016, 4.85, 19.192], [10.219, 6.054, 15.53], [7.508, 7.0, 15.841], [7.337, 3.826, 17.046], [5.629, 0.123, 16.142]]}, "structure_after_r2SCAN": {"cell_angstrom": [10.5, 10.5, 29.0], "elements": "O O Si O Si O Si O O O O Si O Si O O Si O O O O O O Si O O O O Si O O O Si Si Si O O Si O O Si O Si O O Si Si O O Si O Si Si O Si Si O O O O O O O O O O O Si O O Si Si O O Hf Hf O O O Hf Hf O O O O Hf Hf O Hf O Hf Hf O O O O O O O Hf Hf O O O O O O O O O Hf Hf O O O Hf Hf O O Hf O Hf O O O O Hf O Hf Hf O Hf Hf O O O O O Hf O Hf O O O Ba O O B O Ba B Ba O O Ba Ba O O O O Ba", "tags": "00001100111011010101000000110000100001011011001110101111010001100100101011122122111212212221211121221111211112211212122221222111222112221212122111111111111111111", "positions_angstrom": [[2.664, 7.051, 7.296], [5.564, 3.476, 7.767], [6.219, 0.589, 6.797], [2.446, 10.055, 8.707], [4.28, 3.815, 11.699], [6.453, 0.468, 12.736], [6.163, 3.412, 6.266], [1.375, 8.033, 5.263], [7.932, 10.364, 10.456], [6.912, 6.815, 9.857], [0.099, 7.671, 11.692], [8.824, 4.387, 7.085], [4.768, 5.077, 12.499], [5.202, 1.019, 11.835], [7.292, 1.156, 7.909], [1.232, 5.522, 10.533], [5.41, 6.345, 5.773], [4.282, 7.221, 9.587], [6.736, 7.254, 5.464], [0.233, 9.855, 10.158], [0.376, 8.959, 7.514], [8.032, 5.595, 7.764], [9.531, 3.603, 8.325], [0.558, 3.048, 8.347], [3.46, 4.846, 8.345], [6.916, 9.828, 6.062], [2.476, 1.017, 14.157], [5.664, 1.094, 10.261], [0.179, 8.973, 5.916], [4.008, 6.889, 5.079], [3.392, 2.081, 8.367], [5.607, 4.732, 5.449], [1.196, 4.019, 11.183], [7.649, 8.38, 6.255], [3.836, 6.4, 8.223], [9.908, 4.815, 5.944], [5.872, 1.86, 5.8], [0.182, 9.327, 11.723], [5.21, 6.528, 7.372], [1.493, 7.762, 9.525], [7.661, 2.821, 15.437], [7.77, 8.082, 7.865], [5.734, 7.947, 9.975], [9.533, 6.745, 9.488], [9.162, 8.438, 5.617], [3.307, 0.58, 7.745], [8.092, 6.81, 8.776], [2.661, 2.029, 18.203], [0.089, 4.039, 12.325], [0.934, 4.253, 5.838], [2.647, 3.676, 11.754], [4.21, 3.451, 8.631], [6.798, 0.247, 9.405], [3.41, 8.992, 14.193], [1.102, 9.224, 8.931], [2.874, 10.201, 13.304], [0.987, 2.714, 5.217], [4.693, 3.663, 10.144], [1.383, 4.032, 7.368], [1.86, 5.415, 5.205], [4.829, 0.07, 7.493], [0.959, 3.002, 9.905], [6.248, 2.615, 14.751], [2.594, 0.757, 6.29], [7.766, 3.491, 6.285], [8.355, 1.358, 15.547], [0.278, 0.039, 5.41], [2.464, 6.873, 5.676], [6.016, 9.295, 9.138], [0.528, 1.597, 7.598], [0.399, 6.866, 10.312], [1.073, 1.298, 6.069], [2.153, 5.607, 14.032], [0.589, 0.123, 15.342], [0.654, 4.449, 14.474], [2.562, 8.629, 23.236], [1.092, 8.632, 21.842], [0.135, 9.046, 17.667], [9.063, 8.64, 21.635], [2.564, 1.628, 23.235], [4.138, 8.662, 19.308], [7.297, 8.608, 14.095], [7.998, 5.945, 18.356], [1.417, 10.381, 23.657], [8.741, 3.897, 14.776], [2.563, 5.126, 23.233], [10.48, 3.379, 22.12], [7.938, 3.312, 19.515], [7.817, 5.131, 23.22], [3.861, 6.878, 23.606], [5.226, 6.88, 22.13], [9.243, 1.628, 19.498], [3.86, 10.379, 23.611], [4.799, 3.414, 20.011], [10.358, -0.091, 20.055], [10.339, 6.944, 19.947], [9.063, 1.63, 21.638], [5.398, 1.759, 18.029], [1.095, 5.128, 21.837], [5.224, 10.38, 22.133], [9.388, 5.115, 19.491], [10.081, 4.649, 17.665], [2.528, 7.484, 18.834], [5.05, 6.928, 20.005], [3.809, 8.634, 21.65], [10.334, 1.735, 17.759], [5.083, 8.852, 17.658], [1.731, 3.806, 16.037], [8.202, 9.077, 16.222], [6.339, 8.631, 21.837], [5.227, 3.379, 22.13], [3.828, 5.316, 19.46], [8.21, 0.398, 18.325], [6.341, 1.628, 21.843], [2.627, 10.084, 19.426], [10.482, 6.88, 22.119], [0.98, 8.771, 19.409], [9.114, 6.883, 23.588], [6.67, 10.378, 23.655], [7.816, 8.631, 23.222], [9.067, 5.132, 21.635], [8.636, 5.396, 16.414], [1.416, 3.38, 23.657], [9.112, 10.383, 23.598], [3.813, 1.627, 21.649], [4.908, 4.866, 17.845], [7.415, 9.337, 12.305], [10.485, 3.321, 19.949], [7.818, 1.629, 23.226], [10.478, 10.383, 22.123], [3.861, 3.375, 23.606], [1.215, 3.314, 17.906], [6.229, 3.453, 18.473], [6.341, 5.131, 21.836], [6.672, 3.383, 23.651], [1.419, 6.877, 23.651], [0.471, 2.261, 14.232], [9.111, 3.381, 23.591], [9.538, 0.119, 16.745], [3.813, 5.126, 21.65], [3.937, 1.375, 19.477], [1.095, 1.631, 21.841], [6.672, 6.882, 23.65], [5.191, 10.329, 20.042], [3.316, 7.086, 12.33], [4.859, 2.474, 12.394], [3.915, 0.077, 12.089], [7.711, 8.152, 15.343], [9.408, 9.854, 12.525], [7.585, 8.466, 19.095], [1.131, 1.154, 14.626], [8.909, 2.097, 12.685], [1.567, 9.676, 12.447], [5.806, 8.333, 11.538], [1.678, 7.752, 15.971], [4.261, 4.203, 15.202], [2.091, 4.75, 18.955], [10.256, 6.007, 15.369], [7.512, 6.859, 15.667], [7.399, 3.694, 16.801], [5.741, 0.048, 15.924]]}, "run_times": ["melt and quench of 2 cells with the learned potential PET-MAD, 64 runs (161 atoms): 2,412 to 5,776 s each on 4 vCPUs (AMD EPYC, Intel Xeon).", "r²SCAN relaxation, 127 runs (161 atoms): 145 to 1,361 s each on 16 vCPUs (AMD EPYC, Intel Xeon).", "HSE06 single point, 4 runs (161 atoms): 415 to 1,049 s each on 16 vCPUs (AMD EPYC, Intel Xeon)."]}